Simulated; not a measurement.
{"material": "amorphous SiO₂/largely crystalline HfO₂ with an oxide layer of Ag, at 10.9×10¹⁴ cations/cm²", "family": "thinner and thicker dipole layers between amorphous silica and largely crystalline hafnia", "design": {"dopant": "Ag", "codopant": null, "share": 50, "cations": 12}, "added_cations_1e14_per_cm2": {"Ag": 10.88}, "method": "Learned potentials made this structure. NEP89 quenched the two films, and PET-MAD relaxed them, and then, with every mass set to 25 u, melted the middle of the stack at 5000 K, held it at 3200 K for 4.5 ps, cooled it to 1400 K in 9 ps and then to 100 K, and relaxed it. r²SCAN at 500 eV (PAW, Γ point, dipole correction) then relaxed it for up to 12 steps, towards 0.12 eV/Å. Atoms tagged 0 stayed where the potentials put them, and those tagged 2 moved as one body. The undoped stacks' and crystalline oxides' values were calculated beforehand in the DFT code, with the same PAW files. A threshold shift is the vacuum step of a blank, which is the same stack with a layer of HfO₂, less this stack's. The blank's layer has as many cations as this one. What HSE06 adds to the blank is taken from a blank with eight. No cell was tested for whether bonds still join the silica to the hafnia.", "check_against_measurements": "At this dose the method failed its check. With La, Al and Y, mean shifts from the blank were 0.37 V off, where predicting no shift gives 0.29, though the three came out in the measured order. From the stack with no layer, which wasn't the check's zero, they were 0.20 V off. The measured values were interpolated or scaled from other doses, and the other elements and quantities are unchecked at this one. No measured shift was compared for Ag.", "limits": "There is no silicon channel, gate metal or fixed charge, and the layer was put at the interface by hand. The potentials have no explicit long-range electrostatics. PET-MAD's energies favour large dipoles more than r²SCAN's do, so it probably exaggerates differences between layers. The slab's free faces can set its gap. The melt's height is fixed by an assumed volume for each oxide, which the added thickness mostly repeats.", "note": "This is one small glass. Its step scatters from glass to glass by 0.6 to 1.2 V, depending on the layer, so only the mean of many is a prediction. A state's shares are as the DFT code divides it among the atoms, and another division would give other shares.", "zero_of_the_shifts": "The blank only adds HfO₂ to HfO₂, which should shift nothing, yet its vacuum step lies 0.41 ± 0.05 V from that of the stack with no layer, for an unknown cause. So the zero of these shifts is unsure by about that much, and those from the blank were mostly more negative than the measured ones.", "threshold_shift_of_all_cells_V": {"mean": -1.134, "standard_error": 0.082, "cells": 111, "mean_from_the_stack_with_no_layer": -0.73}, "r2SCAN": {"vacuum_step_hafnia_less_silica_eV": -0.598, "slab_gap_eV": 0.526, "highest_filled_state_shares": {"O": 0.37, "Si": 0.02, "Hf": 0.0, "Ag": 0.6}, "lowest_empty_state_shares": {"O": 0.36, "Si": 0.01, "Hf": 0.02, "Ag": 0.61}, "threshold_shift_V": -1.426, "largest_force_left_eV_per_angstrom": 0.085, "dopants": {"Ag": {"effective_coordination_number": 2.86, "oxygen_bond_angstrom": 2.303, "share_of_its_oxygens_on_Si": 0.52, "share_of_its_oxygens_on_Hf": 0.62}}, "Si_O_Si_bridges": 42, "oxygens_on_one_Si": 12, "O_O_bonds": 0}, "structure_from_the_learned_potentials": {"cell_angstrom": [10.5, 10.5, 30.0], "elements": "O Si Si Si O O O Si O O O O O O O Si O O Si Si O O Si O O Si O O Si O Si O Si O Si O O O Si O O O O O Si Si O O O Si O O O O Si O O Si O O O O O Si O Si O Si Si Si O O O O O Hf O Hf O O Hf Hf Hf Hf Hf O O O Hf O O O O Hf O Hf O O O O O O O O O O O O O Hf O Hf Hf O Hf Hf O O O O Hf Hf O O O Hf O O Hf O Hf Hf Hf O O O Hf O O O O Hf O O Ag Ag O O Ag Ag Ag O Ag O O O Ag Ag Ag Ag Ag Ag", "tags": "111010100110101011000100100011101000011111101111011010101000010100111010111121111111212121222221221212221222122122211111211122211122221122122121111111111111111111", "positions_angstrom": [[3.19, 3.788, 18.926], [6.601, 9.719, 10.584], [3.99, 5.203, 19.267], [6.634, 8.382, 7.686], [6.103, 2.674, 13.578], [3.826, 2.789, 9.0], [7.276, 0.701, 10.586], [9.465, 2.589, 8.453], [0.504, 2.255, 7.99], [8.678, 6.479, 12.015], [2.262, 7.661, 8.779], [0.215, 10.23, 7.947], [7.487, 8.816, 11.608], [9.564, 5.928, 6.266], [5.06, 9.766, 10.928], [0.152, 10.073, 6.312], [10.274, 4.438, 12.153], [6.879, 3.956, 11.423], [8.408, 1.641, 6.017], [4.251, 2.934, 7.461], [5.741, 6.997, 7.687], [4.165, 1.013, 14.1], [5.97, 5.375, 7.608], [7.142, 5.053, 6.545], [6.219, 6.527, 11.14], [5.689, 0.572, 6.279], [8.088, 7.968, 7.142], [10.138, 7.206, 8.576], [0.678, 10.076, 11.209], [2.052, 5.186, 12.946], [6.004, 5.024, 10.584], [8.391, 1.663, 7.651], [3.578, 3.33, 10.525], [6.766, 9.087, 9.128], [2.854, 0.858, 6.324], [1.548, 0.157, 5.652], [4.211, 0.313, 5.609], [1.309, 0.675, 10.163], [0.924, 7.403, 9.573], [6.809, 7.362, 13.655], [3.814, 3.667, 14.029], [1.447, 9.994, 12.616], [2.009, 3.672, 10.783], [4.683, 4.481, 7.162], [9.337, 5.421, 13.069], [2.577, 4.652, 14.386], [4.423, 4.71, 10.718], [9.295, 2.322, 10.027], [3.076, 2.492, 6.399], [7.366, 3.322, 12.823], [1.053, 6.123, 10.6], [6.43, 4.784, 9.044], [0.483, 8.634, 10.567], [9.149, 4.119, 8.057], [7.287, 7.297, 12.12], [2.651, 0.53, 7.934], [7.528, 10.151, 16.591], [9.586, 7.378, 7.043], [9.504, 0.503, 5.618], [8.792, 3.213, 5.618], [6.974, 1.133, 5.428], [4.1, 2.339, 11.727], [6.045, 9.573, 6.773], [4.506, 2.387, 13.325], [5.433, 1.809, 7.315], [8.686, 4.574, 6.563], [9.688, 0.18, 11.555], [8.648, 1.331, 11.111], [1.23, 4.872, 11.573], [1.196, 0.878, 8.568], [8.397, 2.099, 12.522], [10.424, 8.464, 6.146], [6.249, 9.847, 18.692], [5.402, 5.0, 19.974], [1.19, 2.729, 20.862], [6.657, 8.402, 17.273], [10.025, 1.405, 22.757], [2.893, 1.89, 19.994], [8.29, 7.808, 20.917], [9.759, 0.284, 18.515], [6.514, 3.403, 20.342], [9.966, 3.708, 20.316], [10.162, 9.659, 20.257], [6.582, 8.921, 20.475], [6.525, 5.184, 24.145], [8.127, 10.353, 20.354], [4.776, 9.136, 24.51], [2.273, 1.768, 18.0], [4.776, 7.768, 23.04], [4.349, 5.829, 17.796], [3.02, 3.934, 22.56], [6.524, 6.652, 22.751], [10.028, 3.934, 22.563], [10.024, 5.183, 24.148], [3.023, 1.405, 22.754], [7.789, 0.674, 18.484], [4.772, 3.887, 24.51], [1.277, 9.133, 24.511], [4.977, 8.153, 16.374], [10.024, 6.653, 22.755], [4.759, 8.192, 20.943], [1.277, 3.886, 24.522], [1.274, 1.076, 24.572], [8.274, 1.079, 24.571], [2.152, 8.712, 15.887], [8.271, 6.331, 24.569], [6.532, 3.932, 22.562], [4.776, 1.077, 24.564], [8.047, 4.733, 19.556], [4.775, 2.518, 23.039], [6.532, 9.181, 22.556], [1.69, 3.637, 17.467], [1.274, 7.768, 23.037], [1.274, 6.329, 24.569], [8.275, 7.77, 23.037], [1.272, 6.81, 19.342], [10.494, 3.509, 18.361], [10.082, 8.082, 18.901], [2.91, 6.031, 20.108], [1.221, 8.118, 20.919], [10.025, 10.43, 24.143], [3.036, 9.172, 20.403], [1.452, 0.105, 20.324], [8.117, 6.908, 17.161], [3.026, 6.654, 22.755], [6.527, 10.433, 24.141], [10.027, 9.182, 22.556], [6.835, 2.38, 18.63], [8.544, 6.628, 19.252], [10.08, 6.229, 14.227], [1.274, 2.52, 23.046], [8.277, 2.522, 23.044], [3.024, 10.429, 24.141], [8.28, 3.888, 24.521], [1.621, 5.843, 17.527], [10.309, 5.685, 20.092], [3.024, 5.182, 24.146], [6.528, 1.404, 22.752], [6.654, 7.435, 19.078], [4.776, 6.33, 24.572], [8.278, 9.136, 24.513], [3.204, 7.266, 16.765], [3.024, 9.181, 22.554], [3.992, 0.243, 19.848], [6.503, 5.054, 17.537], [3.709, 8.661, 9.782], [1.644, 3.829, 15.439], [2.67, 8.242, 18.573], [4.992, 6.586, 14.234], [1.83, 0.551, 14.605], [10.106, 9.883, 16.471], [8.368, 2.619, 20.944], [2.254, 10.386, 17.14], [8.151, 4.439, 13.682], [4.74, 2.518, 20.89], [3.148, 5.99, 15.119], [0.654, 8.279, 14.287], [10.144, 6.15, 16.467], [9.539, 0.108, 13.94], [5.836, 0.264, 15.297], [8.491, 8.22, 14.831], [3.626, 9.745, 12.503]]}, "structure_after_r2SCAN": {"cell_angstrom": [10.5, 10.5, 30.0], "elements": "O Si Si Si O O O Si O O O O O O O Si O O Si Si O O Si O O Si O O Si O Si O Si O Si O O O Si O O O O O Si Si O O O Si O O O O Si O O Si O O O O O Si O Si O Si Si Si O O O O O Hf O Hf O O Hf Hf Hf Hf Hf O O O Hf O O O O Hf O Hf O O O O O O O O O O O O O Hf O Hf Hf O Hf Hf O O O O Hf Hf O O O Hf O O Hf O Hf Hf Hf O O O Hf O O O O Hf O O Ag Ag O O Ag Ag Ag O Ag O O O Ag Ag Ag Ag Ag Ag", "tags": "111010100110101011000100100011101000011111101111011010101000010100111010111121111111212121222221221212221222122122211111211122211122221122122121111111111111111111", "positions_angstrom": [[2.878, 4.144, 18.696], [6.606, 9.764, 10.567], [3.66, 5.572, 19.022], [6.634, 8.382, 7.686], [6.026, 2.77, 13.598], [3.826, 2.789, 9.0], [7.334, 0.716, 10.546], [9.465, 2.589, 8.453], [0.504, 2.255, 7.99], [8.598, 6.491, 11.96], [2.218, 7.889, 8.886], [0.215, 10.23, 7.947], [7.509, 8.857, 11.58], [9.564, 5.928, 6.266], [5.094, 9.891, 11.027], [0.152, 10.073, 6.312], [10.222, 4.453, 12.062], [6.764, 4.055, 11.453], [8.408, 1.641, 6.017], [4.251, 2.934, 7.461], [5.741, 6.997, 7.687], [3.991, 1.247, 14.087], [5.97, 5.375, 7.608], [7.142, 5.053, 6.545], [6.161, 6.616, 11.033], [5.689, 0.572, 6.279], [8.088, 7.968, 7.142], [10.138, 7.206, 8.576], [0.653, 10.116, 11.239], [2.035, 5.24, 12.761], [5.931, 5.095, 10.541], [8.391, 1.663, 7.651], [3.517, 3.422, 10.467], [6.766, 9.087, 9.128], [2.854, 0.858, 6.324], [1.548, 0.157, 5.652], [4.211, 0.313, 5.609], [1.289, 0.678, 10.172], [0.864, 7.512, 9.593], [6.681, 7.388, 13.555], [3.832, 3.95, 14.039], [1.501, 9.937, 12.607], [1.926, 3.723, 10.627], [4.683, 4.481, 7.162], [9.296, 5.436, 12.978], [2.503, 4.874, 14.256], [4.34, 4.82, 10.621], [9.316, 2.348, 10.04], [3.076, 2.492, 6.399], [7.285, 3.399, 12.82], [0.985, 6.203, 10.558], [6.43, 4.784, 9.044], [0.302, 8.694, 10.604], [9.149, 4.119, 8.057], [7.223, 7.34, 12.041], [2.651, 0.53, 7.934], [7.512, 10.297, 16.258], [9.586, 7.378, 7.043], [9.504, 0.503, 5.618], [8.792, 3.213, 5.618], [6.974, 1.133, 5.428], [4.005, 2.521, 11.746], [6.045, 9.573, 6.773], [4.407, 2.608, 13.331], [5.433, 1.809, 7.315], [8.686, 4.574, 6.563], [9.73, 0.31, 11.716], [8.653, 1.387, 11.138], [1.163, 4.906, 11.445], [1.196, 0.878, 8.568], [8.293, 2.165, 12.517], [10.424, 8.464, 6.146], [5.993, 10.223, 18.29], [5.078, 5.344, 19.703], [0.846, 3.101, 20.562], [6.326, 8.701, 16.969], [9.679, 1.774, 22.471], [2.591, 2.224, 19.787], [7.919, 8.187, 20.63], [9.509, 0.626, 18.266], [6.189, 3.744, 20.077], [9.629, 4.069, 20.059], [9.858, 10.025, 20.029], [6.219, 9.315, 20.166], [6.179, 5.553, 23.86], [7.796, 10.722, 20.065], [4.431, 9.505, 24.224], [1.987, 2.092, 17.789], [4.431, 8.137, 22.754], [4.002, 6.229, 17.554], [2.675, 4.303, 22.274], [6.179, 7.021, 22.465], [9.683, 4.302, 22.277], [9.679, 5.552, 23.863], [2.677, 1.773, 22.469], [7.559, 1.021, 18.221], [4.426, 4.256, 24.225], [0.932, 9.502, 24.226], [4.6, 8.544, 16.078], [9.678, 7.021, 22.47], [4.432, 8.541, 20.642], [0.931, 4.255, 24.237], [0.928, 1.444, 24.286], [7.929, 1.448, 24.285], [1.502, 8.959, 15.725], [7.926, 6.7, 24.284], [6.186, 4.3, 22.277], [4.43, 1.446, 24.278], [7.703, 5.097, 19.326], [4.43, 2.887, 22.753], [6.187, 9.55, 22.271], [1.399, 3.944, 17.264], [0.929, 8.136, 22.751], [0.928, 6.698, 24.284], [7.93, 8.139, 22.752], [0.93, 7.141, 19.081], [10.146, 3.894, 18.061], [9.734, 8.425, 18.607], [2.572, 6.402, 19.855], [0.856, 8.479, 20.624], [9.679, 10.799, 23.857], [2.708, 9.51, 20.148], [1.138, 0.467, 20.108], [7.757, 7.171, 16.887], [2.681, 7.022, 22.469], [6.182, 10.802, 23.856], [9.681, 9.551, 22.27], [6.576, 2.732, 18.325], [8.186, 6.979, 19.016], [10.071, 6.264, 14.119], [0.928, 2.889, 22.76], [7.931, 2.891, 22.758], [2.678, 10.798, 23.856], [7.934, 4.256, 24.235], [1.311, 6.162, 17.277], [9.965, 6.048, 19.836], [2.678, 5.551, 23.861], [6.183, 1.773, 22.466], [6.307, 7.815, 18.776], [4.431, 6.698, 24.287], [7.933, 9.505, 24.227], [2.849, 7.618, 16.533], [2.678, 9.55, 22.269], [3.687, 0.56, 19.576], [6.161, 5.174, 17.295], [3.659, 8.812, 9.964], [1.525, 4.046, 15.244], [2.324, 8.596, 18.302], [4.668, 7.055, 13.916], [1.695, 0.857, 14.343], [9.928, 9.566, 16.501], [8.044, 2.957, 20.653], [1.855, 10.739, 16.916], [8.134, 4.486, 13.666], [4.429, 2.853, 20.604], [2.891, 6.33, 14.879], [0.614, 8.125, 13.638], [9.718, 6.123, 16.418], [9.367, 0.122, 14.051], [5.802, 0.495, 15.061], [8.451, 8.033, 14.735], [3.836, 9.626, 12.812]]}, "run_times": ["melt and quench of 2 cells with the learned potential PET-MAD, 64 runs (162 atoms): 2,714 to 6,648 s each on 4 vCPUs (AMD EPYC, Intel Xeon).", "r²SCAN relaxation, 126 runs (162 atoms): 126 to 1,139 s each on 16 vCPUs (AMD EPYC, Intel Xeon).", "HSE06 single point, 3 runs (162 atoms): 479 to 527 s each on 16 vCPUs (AMD EPYC)."]}